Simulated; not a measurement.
{"formula": "Ba4SbBr3", "space_group": "P2/c", "property": "relaxed structure and formation energy", "method": {"name": "r²SCAN+rVV10", "program": "dft"}, "notes": ["A learned potential took the relaxation's first steps, and DFT finished it. No distortion of lower symmetry was looked for, except any that an order of spins or orbitals brings, so the crystal may be unstable against one.", "The values with spin–orbit coupling rest on a further run, with no atom moved. All the others leave it out.", "The hull is built from a list of measured and predicted phases of these elements, in the same method. Most of those were relaxed by a learned potential and then loosely by DFT, which in a few left the potential's cell as it was.", "The states at the Fermi level are averaged over about 0.1 eV.", "A label such as Ba1 counts that element's sites, in the structure's order.", "The formation energy is relative to bcc Ba, rhombohedral Sb and solid Br₂.", "Our list of phases has no other structure of this formula, so none was compared."], "structure": {"cell": {"a": 8.161, "b": 9.51, "c": 8.303, "beta": 109.64}, "sites": [["Ba", "4g", 0.2458, 0.1226, 0.4979], ["Ba", "4g", 0.2518, 0.3785, 1.0012], ["Sb", "2e", 0, 0.8662, 0.25], ["Br", "2e", 0, 0.3762, 0.25], ["Br", "2f", 0.5, 0.126, 0.25], ["Br", "2f", 0.5, 0.6283, 0.25]], "relaxed_in": "r²SCAN+rVV10", "before_relaxation": {"source": "a calculated one from the Alexandria database", "space_group": "P2/c", "cell": {"a": 8.354, "b": 9.716, "c": 8.424, "beta": 109.78}, "sites": [["Ba", "4g", 0.2409, 0.1208, 0.4975], ["Ba", "4g", 0.2511, 0.3763, 0.9997], ["Sb", "2e", 0, 0.8661, 0.25], ["Br", "2e", 0, 0.377, 0.25], ["Br", "2f", 0.5, 0.1236, 0.25], ["Br", "2f", 0.5, 0.6296, 0.25]]}}, "values": {"formation_energy_eV_per_atom": -1.841, "energy_above_hull_meV_per_atom": 29, "cohesive_energy_eV_per_atom": 3.86, "band_gap_eV": 0.0, "states_at_fermi_level_per_eV_per_atom": 0.48, "unenhanced_sommerfeld_coefficient_mJ_per_K2_per_mol_of_atoms": 1.13, "density_g_per_cm3": 4.98, "volume_Å3_per_atom": 37.93, "magnetic_order": "none", "formation_energy_with_spin_orbit_eV_per_atom": -1.839, "band_gap_with_spin_orbit_eV": 0.0, "states_at_fermi_level_with_spin_orbit_per_eV_per_atom": 0.48, "dimensions_of_bonding": 3, "is_polar": false, "nearest_neighbours_Å": {"Ba–Sb": 3.33, "Ba–Br": 3.34}, "neighbours": {"Ba1": "2 Sb at 3.35 and 3.38 Å and 4 Br (1 at 3.36, 2 at 3.37 and 1 at 3.38 Å)", "Ba2": "1 Sb at 3.33 Å and 5 Br at 3.34 to 3.37 Å", "Sb": "6 Ba (2 at 3.33, 2 at 3.35 and 2 at 3.38 Å) [octahedron]", "Br1": "6 Ba (2 at 3.34, 2 at 3.36 and 2 at 3.37 Å)", "Br2": "6 Ba (2 at 3.36, 2 at 3.37 and 2 at 3.38 Å)", "Br3": "6 Ba (2 at 3.35, 2 at 3.36 and 2 at 3.37 Å)"}, "lowest_mixture_of_other_formulas": [{"formula": "BaBr2", "space_group": "Pnma", "share_of_atoms": 0.5, "formation_energy_eV_per_atom": -2.556, "structure_is_from": "the Materials Project"}, {"formula": "Ba5Sb3Br", "space_group": "P6_3/mcm", "share_of_atoms": 0.375, "formation_energy_eV_per_atom": -1.577, "structure_is_by_analogy": true}, {"formula": "Ba", "share_of_atoms": 0.125}], "energy_above_that_mixture_meV_per_atom": 29}, "notes_on_the_results": {"notes": ["Through its 4 Br, Ba1 shares edges with 5 Ba, and corners with 10 Ba (Ba–Br–Ba 88 to 179°). Through its 5 Br, Ba2 shares edges with 8 Ba, and corners with 9 Ba (Ba–Br–Ba 89 to 179°). That count leaves out Sb.", "The relaxed crystal is itself among the listed phases, one from Alexandria.", "No lower state came from starting with parallel or opposed spins."], "on_the_method": {"known_error": "On compounds with a large volume per atom in our tests, it missed measured formation enthalpies by 0.06 eV per atom and volumes by 1.7% on average. Its competing phases and elements may have used any of our builds. Put on one zero, their energies agreed within 0.13 meV per atom in nine of ten, but about one magnetic run in fifty ended in another state."}}, "run_times": {"relaxation_and_ground_state": ["The learned potential PET-MAD, first guess at the structure, which DFT may not use (16 atoms): 14 s on 4 vCPUs (Intel Xeon).", "r²SCAN+rVV10 single point, 6 runs: from 15 s (16 atoms, 60 k-points, light settings) to 1.8 min (32 atoms, 30 k-points, spin-polarised, light settings) on 4 vCPUs, summing to 5.0 min.", "r²SCAN+rVV10 single point, 4 runs (16 atoms, light settings): from 7 s (72 k-points) to 22 s (60 k-points, spin-polarised) on 16 vCPUs (AMD EPYC), summing to 52 s.", "r²SCAN+rVV10 single point (32 atoms, 36 k-points, spin-polarised, light settings): 3 s on one H100 GPU.", "r²SCAN+rVV10 relaxation (16 atoms, 60 k-points, 6 steps): 4 s on one H100 GPU.", "r²SCAN+rVV10 relaxation (16 atoms, 144 k-points, 4 steps): 24 s on 16 vCPUs (AMD EPYC 9R45).", "r²SCAN+rVV10 single point with band energies (16 atoms, 72 k-points, bands at 147 k-points): 4 s on one H100 GPU.", "r²SCAN+rVV10 single point with density of states (16 atoms, 36 k-points, 288-point k-mesh for the density of states): 19 s on 16 vCPUs (Intel Xeon).", "r²SCAN+rVV10+SOC single point with density of states (16 atoms, 36 k-points, 288-point k-mesh for the density of states): 6 s on one H100 GPU.", "Together these used 46 vCPU-minutes and 18 s of an H100."]}}